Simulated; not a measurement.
{"formula": "Ti2(SO4)3", "space_group": "P-1", "property": "orbital make-up of the electronic states", "method": {"name": "r²SCAN+U (U = 1.4 eV on Ti), with Löwdin's projections of the states", "program": "our DFT code", "known_error": "In our tests on eleven compounds of Cr to Ni, VASP's U, which acts on other orbitals than our DFT code's, gave the d states 1 to 9 points more of the valence edge, in one made the lowest empty state another band's, and moved the d states' centre up by up to 0.4 eV and the anion's p down by up to 0.6 in the five where those were compared, while another choice of orbitals often changes a share by 10 to 60% of itself."}, "notes": ["Our DFT code projects the states on free atoms' orbitals, made orthogonal by Löwdin's method, and our own script averages over energy, so counts and shares are approximate.", "A shell's centre is the mean energy of the middle 80% of its filled states, over all its element's atoms, and its marks are the means around their 10% and 90% points. Its count includes its share of the bonds, so a formally empty shell has one too.", "What a shell has below the lowest energy that is counted, as in the 2s bands of N, O and F, is left out, so its count can be short.", "Energies are from the valence-band top, and states are counted down to −12 eV. A shell may have gaps between its marks, so its centre is a mean and needn't be a level. Weight in a distant band can pull a mark far out, and the centre too.", "The U lowers the filled states of the shell that it acts on and raises the empty ones, so these figures depend on its size.", "The shares of the highest filled and the lowest empty state are means over any states that are degenerate with them. Those within 0.3 eV can differ, since a flatter band nearby can outweigh that state.", "The rest of the states lies in shells that aren't named, such as most elements' outer s, or in no orbital, as between the atoms. Most metals' empty p shells aren't projected on, so their neighbours' counts and shares take in part of that weight.", "The remaining notes are on the crystal's structure and ground state.", "r²SCAN+U can choose the wrong magnetic order, or give one to a crystal that really has none.", "A U can give moments to a compound with one d electron that really has none, as it does the metal SrVO₃, and VO₂, whose ions really pair.", "With a U, an order of the d orbitals can distort a crystal far more than it really does."], "caution": "The crystal's structure or ground state is in some doubt; see the notes after the results.", "values": {"filled_shells": {"Ti 3d": {"electrons_per_atom": 2.1, "centre_eV": -3.53, "lower_mark_eV": -9.5, "upper_mark_eV": -0.1}, "S 3p": {"electrons_per_atom": 1.2, "centre_eV": -8.62, "lower_mark_eV": -9.4, "upper_mark_eV": -5.6}, "O 2p": {"electrons_per_atom": 4.9, "centre_eV": -5.29, "lower_mark_eV": -9.4, "upper_mark_eV": -2.8}}, "shares_within_0.3_eV_of_the_valence_band_top_percent": {"Ti 3d": 81, "O 2p": 15, "S 3p": 1, "the rest": 3}, "shares_within_0.3_eV_of_the_conduction_band_bottom_percent": {"Ti 3d": 88, "O 2p": 8, "S 3p": 2, "the rest": 3}, "shares_of_the_highest_filled_state_percent": {"Ti 3d": 78, "O 2p": 20, "the rest": 2}, "shares_of_the_lowest_empty_state_percent": {"Ti 3d": 89, "O 2p": 5, "S 3p": 3, "the rest": 3}, "other_spins_edge_below_the_valence_band_top_eV": 2.48, "other_spins_edge_above_the_conduction_band_bottom_eV": 0.66, "top_and_bottom_have_opposite_spins": false}, "structure": {"cell": {"a": 8.4, "b": 8.406, "c": 8.924, "alpha": 62.94, "beta": 62.1, "gamma": 60.76}, "sites": [["Ti", "2i", 0.1438, 0.1425, 0.068], ["Ti", "2i", 0.3526, 0.3543, 0.4474], ["S", "2i", 0.0325, 0.4677, 0.2471], ["S", "2i", 0.2524, 0.9631, 0.7497], ["S", "2i", 0.4512, 0.7551, 0.2557], ["O", "2i", 0.02, 0.62, 0.0794], ["O", "2i", 0.1136, 0.2809, 0.2156], ["O", "2i", 0.1171, 0.893, 0.762], ["O", "2i", 0.1598, 0.4769, 0.3101], ["O", "2i", 0.1601, 0.5143, 0.6202], ["O", "2i", 0.2042, 0.9848, 0.9234], ["O", "2i", 0.2339, 0.1514, 0.6142], ["O", "2i", 0.2622, 0.8891, 0.2363], ["O", "2i", 0.3949, 0.2007, 0.907], ["O", "2i", 0.4511, 0.83, 0.7054], ["O", "2i", 0.465, 0.7685, 0.4083], ["O", "2i", 0.4657, 0.5593, 0.2892]], "relaxed_in": "r²SCAN+U (U = 1.4 eV on Ti)", "starting_structure": "a calculated one from the Materials Project"}, "ground_state": {"method": "r²SCAN+U", "program": "our DFT code", "energy_above_hull_meV_per_atom": 9, "magnetic_order": "ferromagnetic", "kind_of_order_is_decided_in_this_method": false}, "notes_on_the_results": {"notes": ["The remaining notes are on the crystal's structure and ground state.", "The crystal's relaxation began in space group R-3 with 34 atoms in the primitive cell, and didn't keep that symmetry.", "The magnetic order is undecided, since the lowest states are too close to rank with confidence.", "The gap depends on the order: in r²SCAN+U and on the same k-points, another state, with opposed spins and no net moment, has a gap that is 0.07 eV wider.", "The electrons with a U may settle in several states, and this is the lowest that a search found in this cell."]}, "run_times": {"this_property": ["Our DFT code, r²SCAN+U single point with density of states (34 atoms, 4×4×4 k-mesh, 8×8×8 k-mesh for the density of states, spin-polarised): 5.3 min on 16 vCPUs (AMD EPYC)."]}}